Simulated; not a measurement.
{"material": "amorphous SiO₂/largely crystalline HfO₂ with an oxide layer of 50% Ba and 50% La, at 3.6×10¹⁴ cations/cm²", "family": "thinner and thicker dipole layers between amorphous silica and largely crystalline hafnia", "design": {"dopant": "La", "codopant": "Ba", "share": 50, "cations": 4}, "added_cations_1e14_per_cm2": {"Ba": 1.81, "La": 1.81}, "method": "Learned potentials made this structure. NEP89 quenched the two films, and PET-MAD relaxed them, and then, with every mass set to 25 u, melted the middle of the stack at 5000 K, held it at 3200 K for 4.5 ps, cooled it to 1400 K in 9 ps and then to 100 K, and relaxed it. r²SCAN at 500 eV (PAW, Γ point, dipole correction) then relaxed it for up to 12 steps, towards 0.12 eV/Å. Atoms tagged 0 stayed where the potentials put them, and those tagged 2 moved as one body. The undoped stacks' and crystalline oxides' values were calculated beforehand in the DFT code, with the same PAW files. A threshold shift is the vacuum step of a blank, which is the same stack with a layer of HfO₂, less this stack's. The blank's layer has as many cations as this one. What HSE06 adds to the blank is taken from a blank with eight. No cell was tested for whether bonds still join the silica to the hafnia.", "check_against_measurements": "At this dose the method failed its check. With La, Al and Y, mean shifts from the blank were 0.165 V off, where predicting no shift gives 0.166, though the three came out in the measured order. From the stack with no layer, which wasn't the check's zero, they were 0.05 V off. The measured values were interpolated or scaled from other doses, and the other elements and quantities are unchecked at this one. No measured shift was compared for Ba. Measured with La alone, in other stacks: −55 mV for each 10¹⁴/cm² (Suarez-Segovia et al., IEEE Electron Device Letters), and −0.35 V from a cap of unknown dose (Sato et al., VLSI Symposium 2008).", "limits": "There is no silicon channel, gate metal or fixed charge, and the layer was put at the interface by hand. The potentials have no explicit long-range electrostatics. PET-MAD's energies favour large dipoles more than r²SCAN's do, so it probably exaggerates differences between layers. The slab's free faces can set its gap. The melt's height is fixed by an assumed volume for each oxide, which the added thickness mostly repeats.", "note": "This is one small glass. Its step scatters from glass to glass by 0.6 to 1.2 V, depending on the layer, so only the mean of many is a prediction. A state's shares are as the DFT code divides it among the atoms, and another division would give other shares.", "zero_of_the_shifts": "The blank only adds HfO₂ to HfO₂, which should shift nothing, yet its vacuum step lies 0.21 ± 0.05 V from that of the stack with no layer, for an unknown cause. So the zero of these shifts is unsure by about that much, and those from the blank were mostly more negative than the measured ones.", "threshold_shift_of_all_cells_V": {"mean": -0.642, "standard_error": 0.069, "cells": 128, "mean_from_the_stack_with_no_layer": -0.429}, "r2SCAN": {"vacuum_step_hafnia_less_silica_eV": -1.322, "slab_gap_eV": 4.348, "highest_filled_state_shares": {"O": 0.96, "Si": 0.04, "Hf": 0.0, "Ba": 0.0, "La": 0.0}, "lowest_empty_state_shares": {"O": 0.42, "Si": 0.01, "Hf": 0.56, "Ba": 0.0, "La": 0.02}, "threshold_shift_V": -0.058, "largest_force_left_eV_per_angstrom": 0.047, "dopants": {"Ba": {"effective_coordination_number": 6.38, "oxygen_bond_angstrom": 2.778, "share_of_its_oxygens_on_Si": 0.58, "share_of_its_oxygens_on_Hf": 0.42}, "La": {"effective_coordination_number": 5.66, "oxygen_bond_angstrom": 2.464, "share_of_its_oxygens_on_Si": 0.38, "share_of_its_oxygens_on_Hf": 0.85}}, "Si_O_Si_bridges": 45, "oxygens_on_one_Si": 7, "O_O_bonds": 0}, "structure_from_the_learned_potentials": {"cell_angstrom": [10.5, 10.5, 28.0], "elements": "O O Si O O O O O O O Si O O O Si Si O O Si Si O O Si Si O O Si O Si Si O Si Si Si Si Si O Si Si O Si O Si O O O O O Si O O O O O O Si O O O O O O O Si O O Si O O O O O Hf O O Hf O O O O O Hf Hf Hf O Hf O O O O Hf O O O Hf O O Hf Hf O O O O O O O Hf O O O Hf Hf Hf O O O O O O O O Hf O O O Hf Hf Hf O Hf O Hf O O Hf O O O O Hf Hf Hf O O O O Ba O O La Ba La O", "tags": "010111010010110100001001011111000111000000000101000011110111110111111000211212212211112222212211112211211212211121122121221121121222211211221221111111111", "positions_angstrom": [[8.918, 8.432, 8.333], [3.189, 10.294, 12.275], [9.775, 1.052, 7.099], [8.042, 10.27, 10.116], [9.426, 8.173, 11.019], [5.588, 0.386, 11.003], [4.837, 8.443, 7.931], [7.472, 4.645, 14.093], [6.283, 1.078, 8.547], [0.777, 1.049, 6.512], [6.42, 7.856, 11.75], [5.702, 6.305, 5.503], [0.879, 0.748, 11.194], [4.899, 6.393, 9.887], [7.134, 6.383, 6.375], [2.167, 1.079, 12.19], [3.78, 4.45, 5.248], [2.109, 9.531, 5.387], [1.842, 8.138, 6.229], [5.511, 2.351, 7.901], [7.521, 8.509, 12.762], [2.535, 3.349, 7.202], [4.111, 5.93, 5.898], [8.242, 3.636, 10.417], [6.579, 3.515, 7.678], [9.218, 6.584, 13.337], [0.309, 1.667, 9.903], [4.523, 4.456, 11.68], [9.131, 8.105, 12.652], [8.405, 8.699, 9.843], [4.159, 5.885, 7.522], [8.142, 3.76, 7.401], [2.794, 3.078, 8.771], [10.435, 4.073, 15.467], [3.008, 3.921, 11.507], [8.792, 4.997, 13.208], [8.94, 2.442, 6.8], [2.239, 0.499, 6.085], [9.228, 8.556, 6.742], [8.087, 7.658, 5.973], [5.133, 6.892, 8.366], [8.111, 5.044, 6.376], [3.501, 2.99, 5.937], [4.367, 2.756, 8.97], [4.866, 2.257, 6.427], [9.873, 2.722, 10.654], [2.849, 6.98, 5.58], [6.727, 4.423, 10.269], [3.508, 9.333, 8.26], [3.264, 0.193, 7.366], [6.653, 6.576, 7.917], [2.259, 8.384, 7.798], [6.974, 8.012, 10.217], [2.27, 4.378, 12.85], [3.084, 2.272, 11.616], [4.346, 9.872, 11.217], [0.204, 7.961, 6.285], [2.527, 4.212, 9.956], [7.484, 2.161, 10.776], [6.275, 6.299, 12.082], [4.971, 8.553, 11.902], [1.666, 1.314, 13.697], [8.663, 4.085, 8.912], [6.839, 0.863, 10.074], [3.548, 9.666, 9.826], [8.707, 4.552, 11.699], [5.631, 5.332, 10.921], [1.704, 1.965, 9.146], [10.347, 0.036, 17.008], [9.102, 10.183, 6.49], [2.8, 1.732, 5.154], [9.939, 0.973, 8.719], [10.255, 8.088, 22.419], [1.48, 0.061, 19.13], [6.634, 0.04, 17.132], [6.755, 2.84, 22.421], [4.962, 0.038, 19.12], [1.508, 4.134, 22.793], [3.255, 1.365, 21.032], [4.979, 5.329, 19.169], [10.253, 9.34, 20.835], [3.255, 2.839, 22.419], [6.751, 9.131, 18.608], [1.582, 6.518, 17.384], [10.022, 9.132, 13.469], [7.086, 3.421, 15.64], [8.505, 1.695, 22.846], [3.255, 6.616, 21.034], [6.756, 6.615, 21.033], [8.503, 9.384, 22.793], [8.505, 5.503, 21.32], [8.471, 0.034, 19.1], [10.256, 6.618, 21.03], [1.504, 1.693, 22.844], [1.305, 1.5, 17.624], [5.269, 2.518, 15.63], [1.068, 5.241, 15.672], [10.279, 4.161, 18.796], [3.255, 8.089, 22.42], [5.005, 1.693, 22.845], [3.368, 5.209, 17.069], [1.683, 5.308, 19.152], [10.254, 1.366, 21.033], [3.213, 0.06, 17.102], [6.498, 7.766, 16.966], [5.006, 6.943, 22.845], [4.944, 6.621, 17.504], [6.754, 9.339, 20.837], [10.254, 4.09, 20.839], [1.566, 8.012, 18.906], [6.606, 4.063, 18.771], [10.358, 9.083, 18.549], [6.756, 8.088, 22.42], [3.306, 7.785, 16.986], [1.516, 2.87, 19.044], [5.001, 4.134, 22.794], [8.502, 4.135, 22.795], [4.968, 8.006, 18.975], [6.755, 1.366, 21.033], [8.22, 1.786, 15.337], [8.507, 6.943, 22.846], [5.005, 0.253, 21.32], [0.295, 8.007, 16.665], [3.084, 2.51, 17.131], [3.255, 4.089, 20.835], [3.245, 3.913, 18.688], [4.903, 1.332, 17.382], [1.504, 0.254, 21.318], [9.846, 2.33, 18.065], [5.005, 5.504, 21.321], [5.004, 9.383, 22.794], [8.504, 0.254, 21.32], [6.755, 4.088, 20.837], [9.973, 4.048, 13.892], [3.267, 9.19, 18.659], [1.503, 9.384, 22.791], [9.068, 4.304, 16.311], [8.396, 4.877, 19.236], [3.255, 9.338, 20.836], [10.255, 2.839, 22.421], [8.514, 1.042, 17.241], [1.504, 5.504, 21.321], [1.504, 6.943, 22.845], [7.181, 2.567, 17.613], [4.955, 2.755, 18.839], [8.58, 8.108, 18.463], [1.676, 9.318, 14.861], [10.227, 5.908, 17.877], [0.773, 2.722, 15.856], [2.884, 3.476, 14.851], [9.354, 1.281, 13.0], [8.608, 6.765, 16.521], [6.423, 5.057, 16.956]]}, "structure_after_r2SCAN": {"cell_angstrom": [10.5, 10.5, 28.0], "elements": "O O Si O O O O O O O Si O O O Si Si O O Si Si O O Si Si O O Si O Si Si O Si Si Si Si Si O Si Si O Si O Si O O O O O Si O O O O O O Si O O O O O O O Si O O Si O O O O O Hf O O Hf O O O O O Hf Hf Hf O Hf O O O O Hf O O O Hf O O Hf Hf O O O O O O O Hf O O O Hf Hf Hf O O O O O O O O Hf O O O Hf Hf Hf O Hf O Hf O O Hf O O O O Hf Hf Hf O O O O Ba O O La Ba La O", "tags": "010111010010110100001001011111000111000000000101000011110111110111111000211212212211112222212211112211211212211121122121221121121222211211221221111111111", "positions_angstrom": [[8.918, 8.432, 8.333], [3.161, 10.418, 12.264], [9.775, 1.052, 7.099], [8.031, 10.308, 10.107], [9.35, 8.182, 11.004], [5.557, 0.426, 10.999], [4.837, 8.443, 7.931], [7.238, 4.729, 13.878], [6.283, 1.078, 8.547], [0.777, 1.049, 6.512], [6.338, 7.929, 11.69], [5.702, 6.305, 5.503], [0.843, 0.784, 11.197], [4.861, 6.421, 9.881], [7.134, 6.383, 6.375], [2.111, 1.179, 12.179], [3.78, 4.45, 5.248], [2.109, 9.531, 5.387], [1.842, 8.138, 6.229], [5.511, 2.351, 7.901], [7.409, 8.628, 12.7], [2.535, 3.349, 7.202], [4.111, 5.93, 5.898], [8.196, 3.676, 10.401], [6.579, 3.515, 7.678], [9.026, 6.696, 13.332], [0.276, 1.697, 9.909], [4.446, 4.542, 11.696], [9.013, 8.204, 12.622], [8.361, 8.732, 9.819], [4.159, 5.885, 7.522], [8.142, 3.76, 7.401], [2.794, 3.078, 8.771], [10.108, 4.234, 15.348], [2.923, 4.05, 11.449], [8.598, 5.123, 13.079], [8.94, 2.442, 6.8], [2.239, 0.499, 6.085], [9.228, 8.556, 6.742], [8.087, 7.658, 5.973], [5.133, 6.892, 8.366], [8.111, 5.044, 6.376], [3.501, 2.99, 5.937], [4.367, 2.756, 8.97], [4.866, 2.257, 6.427], [9.831, 2.75, 10.662], [2.849, 6.98, 5.58], [6.647, 4.415, 10.259], [3.508, 9.333, 8.26], [3.264, 0.193, 7.366], [6.653, 6.576, 7.917], [2.259, 8.384, 7.798], [6.896, 8.092, 10.16], [2.096, 4.586, 12.702], [2.991, 2.407, 11.633], [4.294, 9.938, 11.207], [0.204, 7.961, 6.285], [2.521, 4.278, 9.876], [7.453, 2.196, 10.783], [6.246, 6.368, 12.032], [4.878, 8.59, 11.871], [1.578, 1.429, 13.671], [8.663, 4.085, 8.912], [6.82, 0.891, 10.082], [3.512, 9.705, 9.816], [8.675, 4.73, 11.555], [5.582, 5.363, 10.914], [1.683, 1.998, 9.171], [9.95, 0.245, 16.83], [9.102, 10.183, 6.49], [2.8, 1.732, 5.154], [9.939, 0.973, 8.719], [9.85, 8.311, 22.215], [1.091, 0.266, 18.94], [6.238, 0.245, 16.941], [6.349, 3.063, 22.217], [4.56, 0.26, 18.93], [1.102, 4.356, 22.589], [2.85, 1.588, 20.828], [4.597, 5.555, 18.968], [9.848, 9.562, 20.631], [2.85, 3.062, 22.215], [6.367, 9.339, 18.408], [1.197, 6.722, 17.215], [9.886, 9.249, 13.426], [6.731, 3.595, 15.45], [8.1, 1.917, 22.642], [2.85, 6.839, 20.83], [6.351, 6.838, 20.829], [8.098, 9.606, 22.589], [8.1, 5.726, 21.117], [8.05, 0.249, 18.916], [9.85, 6.84, 20.826], [1.098, 1.915, 22.64], [0.904, 1.704, 17.451], [4.896, 2.726, 15.445], [0.711, 5.412, 15.566], [9.872, 4.378, 18.592], [2.85, 8.312, 22.217], [4.599, 1.916, 22.641], [3.017, 5.4, 16.874], [1.298, 5.521, 18.949], [9.849, 1.589, 20.829], [2.843, 0.239, 16.908], [6.126, 7.972, 16.766], [4.6, 7.166, 22.641], [4.574, 6.832, 17.3], [6.349, 9.561, 20.633], [9.849, 4.313, 20.635], [1.188, 8.219, 18.734], [6.218, 4.287, 18.561], [9.984, 9.286, 18.35], [6.351, 8.311, 22.216], [2.922, 7.984, 16.793], [1.114, 3.1, 18.842], [4.595, 4.357, 22.59], [8.096, 4.358, 22.591], [4.585, 8.218, 18.773], [6.35, 1.589, 20.83], [7.856, 1.963, 15.167], [8.102, 7.165, 22.642], [4.6, 0.476, 21.116], [-0.059, 8.225, 16.492], [2.712, 2.684, 16.982], [2.849, 4.312, 20.632], [2.86, 4.119, 18.498], [4.527, 1.534, 17.214], [1.098, 0.476, 21.114], [9.445, 2.532, 17.904], [4.599, 5.726, 21.117], [4.599, 9.606, 22.59], [8.098, 0.477, 21.116], [6.349, 4.311, 20.634], [9.744, 4.154, 13.766], [2.882, 9.393, 18.476], [1.098, 9.606, 22.588], [8.728, 4.487, 16.163], [7.999, 5.099, 19.03], [2.85, 9.56, 20.632], [9.85, 3.062, 22.217], [8.129, 1.245, 17.076], [1.099, 5.726, 21.117], [1.098, 7.166, 22.642], [6.802, 2.775, 17.427], [4.58, 2.98, 18.648], [8.195, 8.34, 18.253], [1.58, 9.421, 14.761], [9.834, 6.158, 17.72], [0.414, 2.867, 15.702], [2.604, 3.656, 14.726], [9.281, 1.388, 13.026], [8.252, 6.978, 16.312], [6.046, 5.257, 16.73]]}, "run_times": ["melt and quench of 2 cells with the learned potential PET-MAD, 64 runs (153 atoms): 1,863 to 4,908 s each on 4 vCPUs (AMD EPYC, Intel Xeon).", "r²SCAN relaxation, 128 runs (153 atoms): 119 to 816 s each on 16 vCPUs (AMD EPYC, Intel Xeon).", "HSE06 single point, 4 runs (153 atoms): 329 to 444 s each on 16 vCPUs (AMD EPYC)."]}